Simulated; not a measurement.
{"formula": "NbSi2", "space_group": "P6_222", "property": "a structure, formation energy and energy above competing phases from up to four learned potentials", "method": {"name": "a look by learned potentials, starting from the crystal as relaxed in r²SCAN", "program": "UPET 0.3.1; MACE 0.3.16; ASE 3.30", "run_in": "the learned potential PET-MAD", "as_run": ["Learned potentials relaxed the crystal again, with its symmetry kept, so the structure and all values here come from their relaxations and not from DFT's. They give no moments and no gap. This is PET-MAD's structure."], "in_general": "Up to four learned potentials, and not DFT, relax the crystal, its elements and its likeliest competing phases: PET-MAD 1.6 and PET-OMATPES, which learned r²SCAN, and PET-OMat and MACE-MPA-0, which learned PBE. The first that suits it gives the values. None has dispersion or tells magnetic orders apart. For nine in ten dense, nonmagnetic crystals, volume was within 1% of r²SCAN's, and energy above competing phases within 25 meV per atom. ASE relaxes each structure, and our own scripts compare their energies. A gas is taken as a solid, with a fixed correction to r²SCAN's gas in the potentials that learned that functional."}, "notes": ["potential | learned from | space group | volume (Å³ per atom) | formation energy (eV per atom) | height above the lowest mixture (meV per atom)", "Fixed settings of the potentials' relaxations of a crystal and its competing phases, unless a run says otherwise: BFGS moves the atoms and the cell together, in steps of up to 0.15 Å, until the forces are under 0.003 eV/Å or ten energies in a row lie within 0.04 meV per atom. It stops after 300 steps, or fewer in a cell of over 20 atoms, and has then settled only if its energy moved by under 2 meV per atom in the last fifth of those steps."], "structure": {"cell": {"a": 4.796, "c": 6.579}, "sites": [["Nb", "3c", 0.5, 0, 0], ["Si", "6i", 0.1584, 0.3168, 0]], "relaxed_in": "r²SCAN", "starting_structure": "a measured one from the Crystallography Open Database"}, "values": {"volume_in_a_learned_potential_at_its_own_relaxed_structure_in_Å³_per_atom": 14.48, "formation_energy_in_a_learned_potential_at_its_own_relaxed_structures_in_eV_per_atom": -0.534, "energy_above_competing_phases_in_a_learned_potential_at_its_own_relaxed_structures_in_meV_per_atom": -92}, "notes_on_the_results": {"notes": ["Learned potentials relaxed the crystal again, with its symmetry kept, so the structure and all values here come from their relaxations and not from DFT's. They give no moments and no gap. This is PET-MAD's structure.", "Relaxed NbSi₂: space group P6_222, 9 atoms in the primitive cell, 14.48 Å³ per atom, 5.70 g/cm³", "{\"group\": \"P6_222\", \"cell\": {\"a\": 4.782, \"c\": 6.579}, \"sites\": [[\"Nb\", \"3c\", 0.5, 0, 0], [\"Si\", \"6i\", 0.1588, 0.3176, 0]]}", "Neighbours: Nb has 10 Si (4 at 2.61, 4 at 2.73 and 2 at 2.83 Å) and 4 Nb at 3.24 Å. Si has 5 Si (2 at 2.56, 1 at 2.63 and 2 at 2.83 Å) and 5 Nb (2 at 2.61, 2 at 2.73 and 1 at 2.83 Å).", "PET-MAD | r²SCAN | P6_222 | 14.48 | −0.534 | −92", "PET-OMATPES | r²SCAN | P6_222 | 14.64 | −0.517 | −122", "PET-OMat | PBE | P6_222 | 14.80 | −0.538 | −163", "MACE-MPA-0 | PBE | P6_222 | 14.68 | −0.567 | −172", "Each potential's energies are on its own scale. It relaxed the elements too, and the listed phases that were likeliest to compete: 4 compounds of other formulas. In PET-MAD the energy above these competing phases is −92 meV per atom, which is the height above the mixture.", "In each potential, the lowest mixture is 67% NbSi (from Alexandria, space group Cmcm) and 33% elemental Si (space group Fd-3m), by atoms.", "Relaxing the crystal took 8 steps in PET-MAD, 8 steps in PET-OMATPES (from PET-MAD's result), 7 steps in PET-OMat and 8 steps in MACE-MPA-0."]}, "run_times": {"this_calculation": ["The learned potentials MACE-MPA-0, PET-MAD, PET-OMat and PET-OMATPES, relaxation in each, 10 runs: from 16 s (9 atoms) to 30 s (22 atoms) on 4 vCPUs (AMD EPYC), summing to 4.0 min."]}}